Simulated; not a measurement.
{"formula": "C15H13FO3S", "space_group": "P-1", "property": "effective masses", "method": {"name": "r²SCAN+rVV10 without spin–orbit coupling or phonons, as the bare bands' conductivity masses, averaged over each edge's carriers at 300 K", "program": "The DFT code and BoltzTraP2 26.3.1"}, "notes": ["A carrier's mass is the harmonic mean over directions.", "The distance to the next band is the least at one k-point, among the states within 0.1 eV of the edge.", "A density-of-states mass gives the effective density of states at 300 K, and can lie under the conductivity mass where a band isn't parabolic.", "Values are capped at 50 mₑ. A heavier mass is only rough, and the interpolation's noise can make it far too light.", "Coordinates of k are in the reciprocal axes of the conventional cell.", "The remaining notes are on the crystal's structure and ground state.", "In a crystal of molecules, the gap in r²SCAN+rVV10 was typically 35 to 45% narrower than by G₀W₀ in our tests."], "caution": "Some of these results are doubtful; see the notes after them.", "values": {"electron_mass_mₑ": 4.4, "electron_masses_by_direction_mₑ": {"along a": 1.5, "at 8° from [011]": "over 50", "at 29° from the normal to the ac plane": "over 50"}, "electron_density_of_states_mass_mₑ": 6.4, "effective_density_of_conduction_states_at_300_K_per_cm3": 4.1e+20, "conduction_bottom_at": "zone-boundary point k = (0.5, 0.5, 0)", "distance_to_the_next_conduction_band_eV": 0.14, "hole_mass_mₑ": 40, "hole_masses_by_direction_mₑ": {"at 8° from the normal to the bc plane": 23, "at 9° from b": 37, "at 7° from the normal to the ab plane": "over 50"}, "hole_density_of_states_mass_mₑ": 15, "effective_density_of_valence_states_at_300_K_per_cm3": 1.4e+21, "valence_top_at": "near k = (0.06, −0.11, 0.21)", "distance_to_the_next_valence_band_eV": 0.01}, "structure": {"cell": {"a": 5.453, "b": 8.438, "c": 14.111, "alpha": 81.82, "beta": 89.8, "gamma": 74}, "sites": [["C", "2i", 0.021, 0.2917, 0.3901], ["C", "2i", 0.0381, 0.1196, 0.6737], ["C", "2i", 0.0468, 0.6436, 0.1683], ["C", "2i", 0.0713, 0.1466, 0.349], ["C", "2i", 0.0843, 0.9608, 0.6338], ["C", "2i", 0.0986, 0.4941, 0.1319], ["C", "2i", 0.1808, 0.8429, 0.2589], ["C", "2i", 0.1843, 0.6744, 0.5505], ["C", "2i", 0.2306, 0.678, 0.2247], ["C", "2i", 0.2923, 0.9194, 0.5753], ["C", "2i", 0.3442, 0.7768, 0.5325], ["C", "2i", 0.3356, 0.3778, 0.1528], ["C", "2i", 0.4127, 0.7692, 0.9985], ["C", "2i", 0.4649, 0.5585, 0.2465], ["C", "2i", 0.481, 0.592, 0.7894], ["H", "2i", 0.0416, 0.5337, 0.9124], ["H", "2i", 0.1353, 0.2633, 0.8482], ["H", "2i", 0.1372, 0.3776, 0.3773], ["H", "2i", 0.1324, 0.9437, 0.1977], ["H", "2i", 0.2341, 0.1178, 0.3038], ["H", "2i", 0.2375, 0.7464, 0.9746], ["H", "2i", 0.2991, 0.685, 0.7727], ["H", "2i", 0.354, 0.8543, 0.2928], ["H", "2i", 0.3648, 0.8819, 0.0324], ["H", "2i", 0.4117, 1.0031, 0.5644], ["H", "2i", 0.3925, 0.4146, 0.7098], ["H", "2i", 0.5035, 0.744, 0.486], ["H", "2i", 0.4712, 0.3366, 0.9528], ["O", "2i", 0.1703, 0.214, 0.6532], ["O", "2i", 0.174, 0.1659, 0.07], ["O", "2i", 0.4229, 0.9404, 0.8304], ["S", "2i", 0.411, 0.1909, 0.1027], ["F", "2i", 0.2319, 0.5363, 0.509]], "relaxed_in": "r²SCAN+rVV10", "starting_structure": "a measured one from the Crystallography Open Database"}, "ground_state": {"method": "r²SCAN+rVV10", "program": "dft", "energy_above_hull_meV_per_atom": 217, "magnetic_order": "none"}, "notes_on_the_results": {"notes": ["Electrons, whose edge lies at the zone-boundary point k = (0.5, 0.5, 0): 1.50 mₑ along a, 58 at 8° from [011] and 890 at 29° from the normal to the ac plane, with a harmonic mean of 4.38. Their density-of-states mass, with all bands and valleys, is 6.40 mₑ. At the edge's own wavevector, the next band lies 0.20 eV higher. Among the states within 0.1 eV of the edge, that vertical distance falls to about 0.14 eV.", "Holes, whose edge lies at a point near k = (0.06, −0.11, 0.21): 22.7 mₑ at 8° from the normal to the bc plane, 36.7 at 9° from b and 300 at 7° from the normal to the ab plane, with a harmonic mean of 40.2. Their density-of-states mass, with all bands and valleys, is 14.6 mₑ. At the edge's own wavevector, the next band lies 0.05 eV lower. Among the states within 0.1 eV of the edge, that vertical distance falls to about 0.01 eV.", "HSE06 puts the valence top at zone-boundary point k = (0, 0, 0.5), so the holes' masses may differ from these.", "The remaining notes are on the crystal's structure and ground state.", "Its volume ends 5% smaller than in the measured structure from which it began. The calculation leaves out thermal and zero-point expansion."], "on_the_method": {"known_error": "We have no test on crystals of molecules or on bands as narrow as its electrons' and holes', whose masses depend strongly on the functional, and whose real carriers often hop as small polarons."}}, "run_times": {"this_property": ["r²SCAN+rVV10 single point with band energies, 5 runs (66 atoms, 20 k-points): from 10 s (bands at 2 k-points) to 97 s (bands at 320 k-points) on 16 vCPUs (Intel Xeon), summing to 4.5 min.", "BoltzTraP2, band interpolation and Boltzmann transport (66 atoms, 9 bands, 241 irreducible k-points): 4 s on 4 vCPUs (AMD EPYC).", "Together these used 72 vCPU-minutes."]}}